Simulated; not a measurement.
{"formula": "CoPdO2", "space_group": "R-3m", "property": "relaxed structure and ground state", "method": {"name": "r²SCANh", "program": "dft", "in_general": "The crystal is relaxed with density functional theory in a plane-wave PAW code, using r²SCANh, a hybrid of r²SCAN with a tenth of exact exchange, with spin. DFT starts from a learned potential's guess (PET-MAD or PET-OMat) where that lies near the starting structure, and from the starting structure too where the guess goes far. A few collinear magnetic orders are tried wherever a moment survives, and the relaxation keeps the starting symmetry unless such an order lowers it. All this is at 0 K, for perfectly ordered crystals, without zero-point energy, spin–orbit coupling, a Hubbard U or long-range dispersion forces. Here r²SCAN relaxes each crystal first and searches its magnetic orders. r²SCANh then relaxes it again on a coarser k-mesh, and its energy is corrected to the usual mesh by the change that r²SCAN shows between the two. That leaves an error of about 2 meV per atom in an insulator, and up to 20 in a metal. Where both functionals give a crystal no moments and a gap of over 0.15 eV, and r²SCAN shows that the coarser mesh displaces its structure, that is corrected in the same way.", "caveats": ["The hcp Co that was compared keeps the crystal's symmetry. In our tests in HSE06, a state of its d orbitals with lower symmetry lay up to 0.11 eV per atom below that, though still above fcc Co."]}, "notes": ["r²SCANh began from r²SCAN's result, and ran on a coarser k-mesh. Its energy is corrected to the usual mesh by the change that r²SCAN shows between the two, which in a metal leaves it uncertain by 5 to 20 meV per atom.", "The hcp Co that was compared keeps the crystal's symmetry. In our tests in HSE06, a state of its d orbitals with lower symmetry lay up to 0.11 eV per atom below that, though still above fcc Co."], "values": {"volume_Å3_per_atom": 10.14, "density_g_per_cm3": 8.08, "formation_energy_eV_per_atom": -1.117, "band_gap_eV": 0.0, "magnetic_order": "none"}, "structure": {"cell": {"a": 2.82, "c": 17.678}, "sites": [["Co", "3a", 0, 0, 0], ["Pd", "3b", 0, 0, 0.5], ["O", "6c", 0, 0, 0.3874]], "relaxed_in": "r²SCANh", "starting_structure": "a calculated one from the Materials Project", "before_relaxation": {"space_group": "R-3m", "cell": {"a": 2.863, "c": 17.873}, "sites": [["Co", "3a", 0, 0, 0], ["Pd", "3b", 0, 0, 0.5], ["O", "6c", 0, 0, 0.3875]]}}, "notes_on_the_results": {"notes": ["Relaxed CoPdO₂: space group R-3m, 4 atoms in the primitive cell, 10.14 Å³ per atom, 8.08 g/cm³", "Neighbours: Co has 6 O at 1.89 Å [CoO₆ octahedron, angles 83 to 97°]. Pd has 2 O at 1.99 Å (180° apart) and 6 Pd at 2.82 Å. O has 3 Co at 1.89 Å and 1 Pd at 1.99 Å. The shortest Co–Co distance is 2.82 Å and Co–Pd 3.37 Å.", "Formation energy: −1.117 eV per atom, from ferromagnetic fcc Co (space group Fm-3m; r²SCANh puts this form 136 meV per atom lower than hcp Co), fcc Pd (space group Fm-3m, ferromagnetic in the lowest state that our search found in r²SCANh, unlike the real metal) and O₂ molecules.", "Magnetism: no moments. No lower state with moments came from a search in r²SCAN, or from a start with high spins in r²SCANh.", "r²SCAN had relaxed the crystal to 10.23 Å³ per atom.", "Band gap (r²SCANh): none, so it is a metal."]}, "run_times": {"this_calculation": ["r²SCAN single point, 15 runs: from 4 s (4 atoms, 400 k-points, spin-polarised, light settings) to 14 s (8 atoms, 200 k-points, spin-polarised, light settings) on 4 vCPUs, summing to 2.1 min.", "r²SCAN relaxation, 7 runs (4 atoms): from 6 s (1,323 k-points, spin-polarised, 6 steps) to 56 s (6,125 k-points, spin-polarised, 7 steps) on 16 vCPUs, summing to 2.4 min.", "r²SCAN relaxation (4 atoms, 800 k-points, spin-polarised, 6 steps): 16 s on 4 vCPUs (Intel Xeon).", "r²SCANh single point, 4 runs (4 atoms, 675 k-points): from 29 s to 4.3 min (spin-polarised) on 16 vCPUs, summing to 8.9 min.", "PBEsol+U single point, 2 runs (4 atoms, 50 k-points, spin-polarised): 3 to 4 s each on 4 vCPUs (AMD EPYC).", "PBEsol+U search for the lowest filling of the orbitals (4 atoms, 50 k-points, spin-polarised, light settings): 3 s on 4 vCPUs (AMD EPYC).", "r²SCANh relaxation (4 atoms, 675 k-points, 4 steps): 87 s on 16 vCPUs (AMD EPYC).", "Together these used 3.6 vCPU-hours."]}}